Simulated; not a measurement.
{"formula": "Ti2CoCu", "space_group": "P4/mmm", "property": "magnetic ground state among collinear orders", "method": {"name": "r²SCAN", "program": "dft", "known_error": "On metals of V to Ni other than oxides and halides in our tests, it told rightly whether a magnet has a net moment or is an antiferromagnet in 82 of 96, made strong magnets' net moments 14% too large on average, and gave moments to 13 of 22 that have no magnetic order. Its competing phases and elements may have used any of our builds. Put on one zero, their energies agreed within 0.13 meV per atom in nine of ten, but about one magnetic run in fifty ended in another state."}, "notes": ["The moments are spins alone, and a site's is that within a sphere whose radius is about 0.4 of its atom's shortest bond.", "Moments that are too large can reverse the polarisation's sign, as they do in iron.", "r²SCAN puts the magnetic metals Cr, Fe and Co too low in energy beside many of their compounds, so one that has been made can seem unstable, most of all where that element is among its competing phases.", "In our tests r²SCAN made most magnetic metals' net moments too large, a few by over half. A weak moment can be several times too large, and even a large one may not be real."], "caution": "Some of these results are doubtful; see the notes after them.", "values": {"magnetic_order": "ferrimagnetic", "kind_of_order_is_decided_in_this_method": true, "net_moment_μB_per_formula_unit": 0.09, "magnetisation_T": 0.018, "site_moments_μB": {"Ti": 0.52, "Co": -1.56, "Cu": 0.1}, "spin_polarisation_at_fermi_level_percent": -26, "list_of_orders": [{"order": "parallel spins on Co with Ti opposed", "energy_meV_per_magnetic_atom": 0}, {"order": "spins opposed in all of the Co–Ti pairs at 2.62 Å, none of the Co–Co pairs at 3.01 Å, 1/5 of the Ti–Ti pairs at 4.30 Å and 1/4 of the Co–Co pairs at 4.30 Å (0.5 μB on only 3/4 of the Ti)", "energy_meV_per_magnetic_atom": 42}, {"order": "spins opposed in all of the Co–Ti pairs at 2.62 Å, none of the Co–Co pairs at 3.01 Å, half of the Ti–Ti pairs at 4.30 Å and half of the Co–Co pairs at 4.30 Å (0.5 μB on only half of the Ti)", "energy_meV_per_magnetic_atom": 87}]}, "structure": {"cell": {"a": 4.293, "c": 3.018}, "sites": [["Ti", "2e", 0, 0.5, 0.5], ["Co", "1a", 0, 0, 0], ["Cu", "1c", 0.5, 0.5, 0]], "relaxed_in": "r²SCAN", "starting_structure": "a calculated one from the Alexandria database"}, "ground_state": {"method": "r²SCAN", "program": "dft", "energy_above_hull_meV_per_atom": 56}, "notes_on_the_results": {"notes": ["By their coarse meshes of k-points, the list's energies can be several meV off.", "The polarisation is averaged over about 0.1 eV, and is negative since it favours the minority spin.", "This is the lowest state found from 12 collinear starts. The list's distances and energies, per Co, are from rougher runs with fewer k-points, on the structure relaxed from parallel spins. With the two compared states relaxed and with the full k-points, the best other state of short period whose large spins aren't parallel (spins opposed in all of the Co–Ti pairs at 2.62 Å, none of Co–Co at 3.01 Å, half of Ti–Ti at 4.30 Å and half of Co–Co at 4.30 Å) lies 86 meV per Co higher. An order that turns over less often, as with two layers up and two down, or unevenly, as with one spin in four, lies closer to parallel spins, at +42 meV per Co in the rougher runs, but isn't counted as the best other state. The list leaves out further states, from +88 up."]}}